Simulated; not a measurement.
{"formula": "LiTaSiO5", "space_group": "P2_1/c", "property": "band gap under pressure", "method": {"name": "r²SCAN, from cells of slightly less and more volume with the shape and atoms relaxed, at 0 K", "program": "dft", "known_error": "In our tests of r²SCAN on nine mostly stiff crystals without moments, the gap's dE/d ln V was on average 1.0 eV from the measured one and its dE/dP 7 meV per GPa, though a soft crystal's error per GPa can be many times that."}, "notes": ["The slopes leave out spin–orbit coupling, which can change them.", "The remaining notes are on the crystal's structure and ground state.", "In a wide-gap oxide of Ti, V, Nb, Ta, Mo or W, the gap in r²SCAN is typically 0 to 15% below the measured edge of absorption, by our tests."], "values": {"gap_slope_with_pressure_meV_per_GPa": 14.9, "gap_slope_with_log_volume_eV": -1.97, "least_direct_gap_slope_with_log_volume_eV": -1.97, "hydrostatic_bulk_modulus_GPa": 132}, "structure": {"cell": {"a": 7.445, "b": 7.885, "c": 7.471, "beta": 119.45}, "sites": [["Li", "4e", 0.2509, 0.0672, 0.3081], ["Ta", "4e", 0.2484, 0.7395, 0.5083], ["Si", "4e", 0.2495, 0.11, 0.741], ["O", "4e", 0.0573, 0.2425, 0.6466], ["O", "4e", 0.2357, 0.5119, 0.4092], ["O", "4e", 0.2512, 0.6719, 0.7526], ["O", "4e", 0.258, 0.5079, 0.0671], ["O", "4e", 0.4446, 0.2386, 0.8525]], "relaxed_in": "r²SCAN", "starting_structure": "a measured one from the Crystallography Open Database"}, "ground_state": {"method": "r²SCAN", "program": "dft", "energy_above_hull_meV_per_atom": 0, "band_gap_eV": 4.42, "band_gap_with_spin_orbit_eV": 4.37, "magnetic_order": "none"}, "notes_on_the_results": {"notes": ["With 2% less and more volume (steps of 0.02 in ln V), and the shape and atoms relaxed, the pressure changes by +2.74 and −2.55 GPa, which is a bulk modulus of 132 GPa. Each 1% of volume changes a by 0.17%, b by 0.47% and c by 0.31%, and the angles too.", "The r²SCAN gap changes by +42 meV when squeezed and by −36 meV when stretched, so dE/d ln V is −1.97 eV and dE/dP is 14.9 meV per GPa.", "The gap stays direct, so the least direct gap has nearly the same slope."]}, "run_times": {"this_property": ["r²SCAN relaxation in a fixed cell, 9 runs (32 atoms, 5×5×5 k-mesh): from 15 s (1 step) to 59 s (6 steps) on 16 vCPUs, summing to 4.8 min.", "r²SCAN single point with band energies, 3 runs (32 atoms, 3×3×3 k-mesh): from 10 s (bands at 38 k-points) to 14 s (bands at 56 k-points) on 16 vCPUs (AMD EPYC), summing to 35 s.", "Together these used 87 vCPU-minutes."]}}